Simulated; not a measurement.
{"material": "amorphous SiO₂/largely crystalline HfO₂ with an oxide layer of 50% Lu and 50% Nd", "family": "dipole layers between amorphous silica and largely crystalline hafnia", "design": {"dopant": "Lu", "codopant": "Nd", "share": 50}, "added_cations_1e14_per_cm2": {"Lu": 3.63, "Nd": 3.63}, "method": "Learned potentials made this structure. NEP89 quenched the two films, and PET-MAD relaxed them, and then, with every mass set to 25 u, melted the middle of the stack at 5000 K, held it at 3200 K for 4.5 ps, cooled it to 1400 K in 9 ps and then to 100 K, and relaxed it. r²SCAN in our DFT code at 500 eV (PAW, Γ point, dipole correction) then relaxed it for up to 12 steps, towards 0.12 eV/Å. Atoms tagged 0 stayed where the potentials put them, and those tagged 2 moved as one body. The undoped stacks' and crystalline oxides' values were calculated beforehand in our DFT code, with the same PAW files. A threshold shift is the vacuum step of a blank, which is the same stack with a layer of HfO₂, less this stack's. The learned potential is poor for open 4f shells, so it melted La in place of Nd, and only the DFT relaxation tells the two apart. There Nd is trivalent, with its 4f electrons held in the core, so their levels are left out of the gap.", "check_against_measurements": "This method missed its check: for six elements, differences between mean shifts were 0.32 V off, where 0.25 was allowed and predicting no change gives 0.44. That supports a large change's direction, and not its size. The other quantities are unchecked. No measured shift was compared for Lu. No measured shift was compared for Nd.", "limits": "There is no silicon channel, gate metal or fixed charge, and the layer was put at the interface by hand. The potentials have no explicit long-range electrostatics. PET-MAD's energies favour large dipoles more than r²SCAN's do, so it probably exaggerates differences between layers. The slab's free faces can set its gap. The melt's height is fixed by an assumed volume for each oxide, which the added thickness mostly repeats.", "note": "This is one small glass. Its step scatters from glass to glass by 0.6 to 1.2 V, depending on the layer, so only the mean of many is a prediction. A state's shares are as our DFT code divides it among the atoms, and another division would give other shares.", "caution": "Some of these results are doubtful; see the notes after them.", "zero_of_the_shifts": "The blank only adds HfO₂ to HfO₂, which should shift nothing, yet its vacuum step lies 0.26 ± 0.05 V from that of the stack with no layer, for an unknown cause. So the zero of these shifts is unsure by about that much, and those from the blank were mostly more negative than the measured ones.", "threshold_shift_of_all_cells_V": {"mean": -0.295, "standard_error": 0.064, "cells": 128, "mean_from_the_stack_with_no_layer": -0.03}, "r2SCAN": {"vacuum_step_hafnia_less_silica_eV": -1.315, "slab_gap_eV": 4.094, "highest_filled_state_shares": {"O": 0.93, "Si": 0.0, "Hf": 0.04, "Lu": 0.03, "Nd": 0.0}, "lowest_empty_state_shares": {"O": 0.5, "Si": 0.02, "Hf": 0.29, "Lu": 0.04, "Nd": 0.15}, "threshold_shift_V": 0.024, "largest_force_left_eV_per_angstrom": 0.098, "dopants": {"Lu": {"effective_coordination_number": 5.17, "oxygen_bond_angstrom": 2.179, "share_of_its_oxygens_on_Si": 0.42, "share_of_its_oxygens_on_Hf": 0.68}, "Nd": {"effective_coordination_number": 5.63, "oxygen_bond_angstrom": 2.37, "share_of_its_oxygens_on_Si": 0.45, "share_of_its_oxygens_on_Hf": 0.55}}, "Si_O_Si_bridges": 40, "oxygens_on_one_Si": 16, "O_O_bonds": 0}, "structure_from_the_learned_potentials": {"cell_angstrom": [10.5, 10.5, 29.0], "elements": "O Si O Si O O O Si Si Si Si O O O O O O O Si O O O O O O O O Si Si O O O Si Si Si Si O O O O O Si O Si Si O O Si O O O Si Si Si O O Si O O O O O O O O O O Si Si O O Si O O O Hf Hf O O O O Hf Hf O O Hf O O O Hf Hf O Hf O O O O O O Hf Hf Hf O Hf Hf O O O O O O O O O Hf Hf Hf O O O O Hf Hf O O O Hf O O Hf O Hf Hf O Hf O O O O Hf O O O O Lu O O O O Nd O O O O O Lu O Nd Nd O Nd Lu Lu O", "tags": "00011100100010000111001100100010110000110000111000011111110011111011111012211122112222122111112111222211121111111112222122222211112121212212222211111111111111111111", "positions_angstrom": [[5.39, 8.342, 5.737], [2.246, 3.444, 5.821], [2.34, 6.485, 7.805], [3.521, 9.129, 10.7], [9.127, 5.171, 10.611], [3.377, 3.737, 15.335], [1.194, 2.421, 5.103], [0.856, 8.887, 6.319], [7.824, 4.363, 10.029], [4.861, 2.137, 6.435], [2.404, 6.354, 6.176], [0.125, 1.775, 7.428], [9.439, 9.738, 10.625], [1.341, 10.381, 5.882], [5.27, 7.155, 8.052], [6.27, 3.005, 6.447], [5.158, 4.375, 8.296], [3.285, 2.973, 10.105], [2.558, 1.544, 10.574], [6.055, 6.318, 13.044], [3.773, 2.955, 5.528], [7.704, 4.504, 8.331], [6.173, 9.729, 17.274], [4.059, 4.885, 11.949], [3.962, 6.274, 5.807], [1.108, 8.76, 7.917], [2.49, 8.08, 10.004], [6.443, 4.4, 7.3], [5.823, 9.786, 6.35], [7.312, 9.922, 5.762], [7.238, 0.405, 9.801], [1.628, 7.661, 5.581], [5.681, 4.962, 12.192], [6.874, 1.65, 10.713], [0.986, 2.712, 8.408], [5.941, 8.342, 8.908], [6.418, 5.698, 6.308], [5.719, 9.681, 7.979], [3.369, 0.159, 10.184], [9.31, 0.77, 12.964], [4.353, 1.982, 7.986], [0.433, 1.247, 5.925], [5.031, 0.62, 5.877], [8.786, 10.09, 6.314], [9.473, 9.723, 12.313], [5.064, 8.571, 10.277], [3.614, 9.052, 12.297], [1.553, 7.498, 8.818], [9.752, 8.802, 6.051], [9.444, 0.815, 5.462], [1.853, 4.984, 5.486], [2.471, 5.198, 12.319], [0.16, 5.194, 10.049], [1.838, 3.849, 14.876], [0.459, 9.364, 12.922], [2.157, 1.476, 12.106], [5.433, 10.344, 15.924], [5.678, 2.505, 10.121], [0.121, 3.906, 9.055], [8.699, 10.322, 7.93], [7.512, 8.353, 9.338], [6.514, 5.034, 10.762], [6.362, 3.766, 13.112], [0.29, 6.659, 9.357], [1.297, 1.634, 9.569], [2.088, 3.343, 7.42], [1.44, 5.115, 11.042], [8.339, 9.807, 9.424], [4.573, 3.074, 9.132], [8.039, 2.831, 10.637], [6.504, 0.962, 12.122], [5.295, 6.881, 6.45], [6.024, 0.829, 20.2], [7.767, 0.693, 23.893], [7.439, 9.443, 22.079], [4.791, 5.978, 19.706], [4.861, 2.784, 16.275], [8.805, 4.142, 19.619], [10.208, 0.698, 23.842], [4.911, 9.449, 21.883], [3.74, 3.125, 17.859], [2.044, 7.59, 18.397], [1.077, 4.193, 22.368], [2.516, 4.192, 23.895], [4.958, 7.698, 23.841], [8.913, 5.943, 23.468], [6.099, 2.42, 18.114], [7.767, 4.193, 23.897], [2.19, 2.443, 22.08], [10.103, 2.384, 19.704], [7.23, 4.16, 18.232], [8.884, 4.688, 16.894], [9.954, 3.082, 16.369], [3.372, 7.546, 19.946], [2.517, 0.692, 23.894], [6.089, 4.179, 20.083], [3.526, 4.18, 20.14], [8.394, 7.175, 15.926], [7.439, 2.444, 22.081], [3.662, 5.942, 23.469], [3.663, 9.442, 23.468], [6.327, 4.194, 22.37], [3.432, 0.932, 19.102], [10.098, 6.415, 16.677], [4.698, 2.447, 19.71], [2.189, 9.443, 22.08], [3.339, 5.904, 18.114], [0.825, 5.771, 18.317], [8.829, 2.164, 17.784], [0.832, 4.146, 20.246], [0.885, 2.697, 18.003], [8.513, 9.315, 18.625], [6.311, 1.15, 15.343], [3.31, 8.992, 17.544], [2.257, 4.242, 18.62], [1.076, 0.693, 22.369], [8.913, 2.444, 23.47], [10.208, 4.198, 23.838], [10.162, 2.45, 21.884], [8.871, 0.851, 20.069], [7.768, 7.693, 23.894], [1.077, 7.693, 22.366], [8.912, 9.443, 23.469], [2.517, 7.692, 23.892], [10.161, 9.452, 21.883], [10.161, 5.952, 21.883], [2.329, 0.207, 17.362], [1.032, 2.443, 15.151], [5.076, 9.217, 14.84], [10.006, 5.776, 19.865], [2.189, 5.942, 22.08], [10.115, 9.657, 19.79], [6.327, 7.693, 22.368], [0.836, 0.791, 20.26], [6.326, 0.692, 22.368], [6.362, 4.071, 16.182], [7.44, 5.942, 22.082], [10.208, 7.698, 23.839], [9.049, 6.778, 18.459], [3.662, 2.442, 23.47], [4.912, 2.449, 21.886], [4.957, 4.197, 23.841], [4.958, 0.695, 23.84], [4.911, 5.952, 21.885], [7.502, 1.892, 13.695], [4.155, 0.791, 16.386], [0.77, 4.796, 15.747], [0.95, 9.534, 18.289], [8.243, 8.822, 12.812], [2.354, 8.418, 14.33], [8.839, 3.161, 14.718], [0.58, 7.691, 20.146], [1.698, 10.434, 15.463], [1.184, 7.543, 16.395], [1.817, 4.055, 13.288], [0.91, 0.919, 13.618], [6.108, 7.596, 20.105], [4.624, 9.454, 19.589], [7.544, 5.257, 14.678], [6.232, 5.898, 18.134], [6.02, 8.71, 12.7], [7.453, 0.68, 18.541], [7.312, 7.778, 17.794], [2.384, 6.552, 13.15]]}, "structure_after_r2SCAN": {"cell_angstrom": [10.5, 10.5, 29.0], "elements": "O Si O Si O O O Si Si Si Si O O O O O O O Si O O O O O O O O Si Si O O O Si Si Si Si O O O O O Si O Si Si O O Si O O O Si Si Si O O Si O O O O O O O O O O Si Si O O Si O O O Hf Hf O O O O Hf Hf O O Hf O O O Hf Hf O Hf O O O O O O Hf Hf Hf O Hf Hf O O O O O O O O O Hf Hf Hf O O O O Hf Hf O O O Hf O O Hf O Hf Hf O Hf O O O O Hf O O O O Lu O O O O Nd O O O O O Lu O Nd Nd O Nd Lu Lu O", "tags": "00011100100010000111001100100010110000110000111000011111110011111011111012211122112222122111112111222211121111111112222122222211112121212212222211111111111111111111", "positions_angstrom": [[5.39, 8.342, 5.737], [2.246, 3.444, 5.821], [2.34, 6.485, 7.805], [3.539, 9.161, 10.641], [9.136, 5.206, 10.592], [3.495, 4.327, 15.024], [1.194, 2.421, 5.103], [0.856, 8.887, 6.319], [7.812, 4.427, 10.022], [4.861, 2.137, 6.435], [2.404, 6.354, 6.176], [0.125, 1.775, 7.428], [9.507, 9.846, 10.554], [1.341, 10.381, 5.882], [5.27, 7.155, 8.052], [6.27, 3.005, 6.447], [5.158, 4.375, 8.296], [3.292, 3.023, 10.08], [2.614, 1.565, 10.526], [6.116, 6.666, 12.85], [3.773, 2.955, 5.528], [7.704, 4.504, 8.331], [6.171, 10.329, 17.138], [4.069, 5.187, 11.831], [3.962, 6.274, 5.807], [1.108, 8.76, 7.917], [2.492, 8.09, 10.001], [6.443, 4.4, 7.3], [5.823, 9.786, 6.35], [7.312, 9.922, 5.762], [7.246, 0.414, 9.843], [1.628, 7.661, 5.581], [5.679, 5.271, 12.101], [6.867, 1.688, 10.703], [0.986, 2.712, 8.408], [5.941, 8.342, 8.908], [6.418, 5.698, 6.308], [5.719, 9.681, 7.979], [3.389, 0.177, 10.082], [9.324, 1.036, 12.796], [4.353, 1.982, 7.986], [0.433, 1.247, 5.925], [5.031, 0.62, 5.877], [8.786, 10.09, 6.314], [9.509, 9.961, 12.234], [5.079, 8.597, 10.267], [3.67, 9.162, 12.23], [1.553, 7.498, 8.818], [9.752, 8.802, 6.051], [9.444, 0.815, 5.462], [1.853, 4.984, 5.486], [2.463, 5.42, 12.171], [0.148, 5.246, 9.971], [1.928, 4.278, 14.675], [0.503, 9.685, 12.845], [2.329, 1.52, 12.078], [5.565, 10.918, 15.709], [5.693, 2.524, 10.074], [0.121, 3.906, 9.055], [8.699, 10.322, 7.93], [7.516, 8.376, 9.344], [6.51, 5.167, 10.672], [6.341, 4.111, 13.074], [0.22, 6.705, 9.259], [1.309, 1.656, 9.582], [2.088, 3.343, 7.42], [1.495, 5.268, 10.861], [8.351, 9.824, 9.418], [4.571, 3.089, 9.112], [7.999, 2.909, 10.721], [6.488, 1.08, 12.146], [5.295, 6.881, 6.45], [6.08, 1.451, 19.902], [7.838, 1.354, 23.575], [7.51, 10.104, 21.762], [4.873, 6.627, 19.39], [4.969, 3.374, 15.981], [8.887, 4.8, 19.312], [10.279, 1.359, 23.524], [4.981, 10.11, 21.566], [3.788, 3.726, 17.524], [2.129, 8.223, 18.105], [1.148, 4.854, 22.05], [2.587, 4.853, 23.577], [5.028, 8.358, 23.524], [8.984, 6.604, 23.15], [6.148, 3.045, 17.83], [7.838, 4.854, 23.579], [2.261, 3.104, 21.763], [10.156, 3.031, 19.427], [7.292, 4.782, 17.953], [8.97, 5.265, 16.569], [10.034, 3.635, 16.13], [3.451, 8.189, 19.648], [2.588, 1.353, 23.577], [6.168, 4.821, 19.78], [3.613, 4.813, 19.822], [8.433, 7.684, 15.602], [7.51, 3.105, 21.763], [3.732, 6.603, 23.152], [3.733, 10.102, 23.15], [6.398, 4.855, 22.052], [3.53, 1.534, 18.772], [10.152, 6.982, 16.382], [4.75, 3.053, 19.399], [2.26, 10.104, 21.762], [3.425, 6.538, 17.808], [0.905, 6.396, 18.014], [8.861, 2.807, 17.527], [0.916, 4.808, 19.954], [0.912, 3.37, 17.77], [8.644, 9.959, 18.25], [6.535, 1.683, 15.228], [3.42, 9.596, 17.275], [2.343, 4.879, 18.314], [1.147, 1.354, 22.051], [8.984, 3.104, 23.152], [10.279, 4.859, 23.521], [10.233, 3.111, 21.566], [8.939, 1.473, 19.783], [7.839, 8.354, 23.576], [1.148, 8.354, 22.049], [8.983, 10.104, 23.151], [2.588, 8.352, 23.575], [10.232, 10.113, 21.565], [10.232, 6.613, 21.565], [2.444, 0.788, 17.01], [1.21, 2.856, 15.127], [5.339, 9.735, 14.665], [10.096, 6.415, 19.557], [2.26, 6.602, 21.762], [10.211, 10.306, 19.464], [6.398, 8.354, 22.051], [0.912, 1.444, 19.939], [6.397, 1.353, 22.05], [6.445, 4.694, 15.937], [7.511, 6.603, 21.764], [10.279, 8.359, 23.521], [9.129, 7.394, 18.137], [3.733, 3.103, 23.152], [4.983, 3.11, 21.568], [5.028, 4.858, 23.523], [5.029, 1.356, 23.523], [4.982, 6.613, 21.567], [7.613, 2.322, 13.475], [4.255, 1.378, 16.018], [0.862, 5.285, 15.465], [1.053, 10.171, 17.968], [8.317, 9.029, 12.738], [2.266, 8.744, 14.06], [8.994, 3.636, 14.407], [0.658, 8.343, 19.83], [1.818, 10.823, 15.158], [1.256, 8.088, 16.106], [1.82, 4.195, 13.068], [0.913, 1.352, 13.517], [6.199, 8.265, 19.764], [4.701, 10.079, 19.28], [7.684, 5.71, 14.418], [6.311, 6.526, 17.84], [6.082, 9.079, 12.613], [7.521, 1.3, 18.254], [7.389, 8.393, 17.483], [2.241, 6.731, 13.037]]}, "notes_on_the_results": {"known_limit": "Where our DFT code holds a lanthanide's 4f shell in the core, it uses pslibrary's PAW files with an added f projector. That projector was set by agreement with VASP, so a repeat in VASP isn't wholly independent. "}, "run_times": ["melt and quench of 2 cells with the learned potential PET-MAD, 64 runs (164 atoms): 2,451 to 6,297 s each on 4 vCPUs (AMD EPYC, Intel Xeon).", "r²SCAN relaxation in our DFT code, 128 runs (164 atoms): 128 to 1,250 s each on 16 vCPUs (AMD EPYC, Intel Xeon).", "HSE06 single point in our DFT code, 4 runs (164 atoms): 422 to 1,020 s each on 16 vCPUs (AMD EPYC, Intel Xeon)."]}